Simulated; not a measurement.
{"formula": "Bi2ScAlO6", "space_group": "P2_1/c", "property": "dielectric response", "method": {"name": "r²SCAN perturbation theory, at 0 K", "program": "dft", "known_error": "In our tests of r²SCAN on salts of Pb or Bi, without spin–orbit coupling, no electronic permittivity under 10 was compared with a measurement."}, "notes": ["The indices and the reflectance, at normal incidence, hold well below the gap and above the vibrations, and the polarisability is by Clausius and Mossotti's relation. A single permittivity is a mean over directions, and the single index and the reflectance follow from the mean electronic permittivity. The principal indices are listed lowest first, and the birefringence is their spread.", "Tensors have x along a and y in the plane of a and b, and a Born tensor is that of the atom at its site's listed position, with a row for each direction of the field. An element's sites are numbered in the structure's order.", "The listed frequencies are harmonic, at Γ and transverse, with each degenerate set given once. Stability away from Γ wasn't calculated.", "The remaining notes are on the crystal's structure and ground state.", "With spin–orbit coupling a gap in r²SCAN is usually too narrow, so it needn't be nearer the real one than the gap without."], "caution": "Some of these results are doubtful; see the notes after them.", "structure": {"cell": {"a": 5.446, "b": 5.612, "c": 9.506, "beta": 124.83}, "sites": [["Bi", "4e", 0.2433, 0.0428, 0.7508], ["Sc", "2a", 0, 0, 0], ["Al", "2d", 0.5, 0, 0.5], ["O", "4e", 0.1676, 0.1923, 0.4555], ["O", "4e", 0.2693, 0.7126, 0.456], ["O", "4e", 0.3513, 0.0238, 0.2615]], "relaxed_in": "r²SCAN", "starting_structure": "a calculated one from the Alexandria database"}, "values": {"static_permittivity": null, "electronic_permittivity": 6.14, "ionic_permittivity": null, "refractive_index": 2.48, "principal_refractive_indices": [2.446, 2.485, 2.504], "birefringence": 0.058, "reflectance_below_the_gap": 0.181, "electronic_polarisability_Å3_per_formula_unit": 18.0, "static_permittivity_tensor": null, "electronic_permittivity_tensor": [[6.27, 0, -0.02], [0, 5.98, 0], [-0.02, 0, 6.18]], "born_charges_e": [{"site": "Bi", "mean": 5.13, "tensor": [[5.28, 0.6, -0.08], [-0.03, 4.97, 0.05], [0.08, -0.07, 5.13]]}, {"site": "Sc", "mean": 3.83, "tensor": [[3.9, -0.14, 0.44], [0.67, 3.81, 0.17], [-0.59, -0.05, 3.78]]}, {"site": "Al", "mean": 3.29, "tensor": [[3.24, -0.04, -0.28], [0.43, 3.36, -0.13], [0.37, 0, 3.27]]}, {"site": "O1", "mean": -2.95, "tensor": [[-2.75, -0.22, 0.27], [-0.17, -3.11, -0.28], [0.22, -0.31, -2.99]]}, {"site": "O2", "mean": -2.91, "tensor": [[-2.89, 0.18, -0.1], [0.19, -2.81, -0.13], [-0.06, -0.1, -3.02]]}, {"site": "O3", "mean": -2.83, "tensor": [[-3.21, 0.62, -0.18], [0.65, -2.63, -0.07], [-0.13, -0.1, -2.65]]}], "infrared_active_frequencies_cm-1": [41, 59, 67, 84, 92, 108, 166, 197, 231, 252, 266, 274, 287, 294, 305, 313, 336, 342, 343, 344, 400, 417, 418, 424, 439, 461, 508, 520, 521, 536, 542, 548, 570], "permittivity_that_each_adds": null, "other_optical_frequencies_cm-1": [61, 68, 71, 94, 103, 136, 189, 220, 236, 273, 309, 313, 330, 359, 378, 399, 409, 448, 454, 458, 500, 600, 643, 670], "highest_polar_longitudinal_frequency_cm-1": 637}, "ground_state": {"method": "r²SCAN", "program": "dft", "energy_above_hull_meV_per_atom": 65, "magnetic_order": "none"}, "notes_on_the_results": {"notes": ["The static permittivity is too unsure to count as a result. It rests on a polar vibration so soft, at 41 cm⁻¹, that a small error in the forces would change it by more than a fifth. As calculated, the static permittivity would be 72.2 along b, and from 124 to 423 in the plane of a and c, with a mean of 207. The polar vibrations' mean frequency, weighted by what each adds and taken over inverse squares, is only roughly 47 cm⁻¹.", "The lowest optical vibration's kinetic energy is 65% O and 24% Bi, and the highest one's 100% O.", "The structure's symmetry forbids piezoelectricity.", "The remaining notes are on the crystal's structure and ground state.", "Without spin–orbit coupling, a wide gap in r²SCAN of an oxide of Bi is typically within about 10% of the measured edge of absorption."]}, "run_times": {"this_property": ["r²SCAN DFPT Γ-point phonons, permittivity and Born charges with their ground state (20 atoms, 36 k-points, further k-points of its own for the field's response): 33 s on 16 vCPUs (AMD EPYC).", "r²SCAN DFPT Γ-point phonons with their ground state (20 atoms, 150 k-points): 90 s on 16 vCPUs (AMD EPYC).", "Together these used 33 vCPU-minutes."]}}